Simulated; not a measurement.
{"formula": "Sr2YTe3", "space_group": "C2/m", "property": "orbital make-up of the electronic states", "method": {"name": "r²SCAN+rVV10, with Löwdin's projections of the states", "program": "our DFT code", "known_error": "In our tests on 61 crystals, our DFT code and VASP agreed within 0.05 eV on a centre and 1 point on a share nine times in ten, but another choice of orbitals often changes a share by 10 to 60% of itself, and typically moves a centre by 0.1 eV, or by 0.3 for an early metal's d and 0.7 for a metal's p."}, "notes": ["Our DFT code projects the states on free atoms' orbitals, made orthogonal by Löwdin's method, and our own script averages over energy, so counts and shares are approximate.", "A shell's centre is the mean energy of the middle 80% of its filled states, over all its element's atoms, and its marks are the means around their 10% and 90% points. Its count includes its share of the bonds, so a formally empty shell has one too.", "Energies are from the Fermi level, and states are counted down to −17 eV. A shell may have gaps between its marks, so its centre is a mean and needn't be a level. Weight in a distant band can pull a mark far out, and the centre too.", "Densities of states are of both spins, and are converged to about 5%, except beside narrow peaks and in dips. Those at the Fermi level are averaged over about 0.1 eV, so beside a steep edge they take in its tail.", "The rest of the states lies in shells that aren't named, such as most elements' outer s, or in no orbital, as between the atoms. Most metals' empty p shells aren't projected on, so their neighbours' counts and shares take in part of that weight.", "The empty d shell of Sr is projected on for the shares, and not for the counts.", "The d shells of Sr and Y are wide enough to take in part of the neighbours' states, so their weight in the filled states and at the Fermi level can be too high.", "These states are calculated without spin–orbit coupling, which would split Te 5p."], "structure": {"cell": {"a": 7.884, "b": 13.645, "c": 7.949, "beta": 109.32}, "sites": [["Sr", "2a", 0, 0, 0], ["Sr", "2d", 0, 0.5, 0.5], ["Sr", "4g", 0, 0.3376, 0], ["Y", "4h", 0, 0.167, 0.5], ["Te", "4i", 0.2337, 0, 0.7343], ["Te", "8j", 0.2483, 0.1723, 0.2625]], "relaxed_in": "r²SCAN+rVV10", "starting_structure": "a calculated one from the Alexandria database"}, "values": {"filled_shells": {"Y 4d": {"electrons_per_atom": 2.1, "centre_eV": null, "lower_mark_eV": null, "upper_mark_eV": -0.2}, "Te 5s": {"electrons_per_atom": 1.8, "centre_eV": -12.42, "lower_mark_eV": -12.7, "upper_mark_eV": -12.3}, "Te 5p": {"electrons_per_atom": 5.1, "centre_eV": -4.03, "lower_mark_eV": -5.1, "upper_mark_eV": -3.2}}, "states_at_the_fermi_level_per_eV_per_atom": 0.38, "mean_states_per_eV_per_atom_in_ranges_from_the_fermi_level": {"−1.5 to 0 eV": 0.11, "−0.3 to 0 eV": 0.3, "0 to 0.3 eV": 0.49, "0 to 1.5 eV": 0.64}, "shares_at_the_fermi_level_percent": {"Y 4d": 53, "Sr 4d": 33, "Te 5p": 7, "the rest": 6}, "states_at_the_fermi_level_per_eV_per_atom_of_its_element": {"Sr 4d": 0.38, "Y 4d": 1.22, "Te 5s": 0.003, "Te 5p": 0.055}}, "ground_state": {"method": "r²SCAN+rVV10", "program": "our DFT code", "energy_above_hull_meV_per_atom": 42, "magnetic_order": "none"}, "notes_on_the_results": {"notes": ["Part of Y 4d lies far down, among the s bands, which pull its lower mark down to −9.2 eV, and can pull its centre too, which comes out at −3.47 eV, so neither is given as a value.", "Within 1.5 eV of the Fermi level the density of states, per eV and atom and averaged over about 0.1 eV, is highest (1.03) at the upper end of that range. Unaveraged, it is under 0.002, as in a gap or a very light band, from about −2.44 to −0.89 eV."]}, "run_times": {"this_property": ["Our DFT code, r²SCAN+rVV10 single point with density of states, 2 runs (12 atoms, 180 k-points, 900-point k-mesh for the density of states): 63 to 72 s each on 16 vCPUs (AMD EPYC).", "Of these, the runs added for the analysis of the shells (methods run: r²SCAN+rVV10) used 19 vCPU-minutes.", "Of these, the runs added for the analysis of the Fermi level (methods run: r²SCAN+rVV10) used 17 vCPU-minutes.", "A calculation may also rest on runs that weren't added for it."]}}